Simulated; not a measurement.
{"formula": "Cu2ZnGeSe2S2", "space_group": "Fmm2", "property": "large polarons", "method": {"name": "r²SCAN, by Fröhlich's model and Feynman's solution of it, from the band masses, the Born charges and the vibrations at Γ", "program": "dft", "known_error": "In our tests on six simple semiconductors and halides, the electrons' coupling lay within 20% of the value that follows from measurements in five (listed by Devreese, arXiv:cond-mat/0004497) and was half of it in CuCl (whose measured phonon we took from memory), and holes, edges of d or f bands and compounds of Pb, Bi or Po weren't tested."}, "notes": ["Spin–orbit coupling is left out. Where an edge is made of the levels of Se, other than s levels, it can change that carrier's mass severalfold, and the other values change with the mass.", "Masses are in electron masses, at the polar phonons' energy from each band edge, and α is the Fröhlich coupling. The model leaves out short-range forces, which can trap a carrier whatever its α.", "Here k is in the reciprocal vectors of the cell that is given.", "The remaining notes are on the crystal's structure and ground state.", "r²SCAN puts Cu's and Ag's filled d levels too high, so such a compound's gap is typically 0.6 to 1.1 eV too narrow, and can close."], "caution": "Some of these results are doubtful; see the notes after them.", "structure": {"cell": {"a": 7.619, "b": 7.723, "c": 10.919}, "sites": [["Cu", "8b", 0.25, 0.25, 0], ["Zn", "4a", 0, 0, 0.2289], ["Ge", "4a", 0, 0, 0.7338], ["Se", "8c", 0, 0.2466, 0.8647], ["S", "8d", 0.2404, 0, 0.6087]], "relaxed_in": "r²SCAN", "starting_structure": "a calculated one from the Materials Project"}, "values": {"electron_frohlich_coupling": 0.146, "electron_polaron_binding_meV": 4.6, "electron_polaron_mass_m_e": 0.12, "hole_frohlich_coupling": 0.319, "hole_polaron_binding_meV": 9.9, "hole_polaron_mass_m_e": 0.46, "mean_longitudinal_polar_phonon_meV": 32}, "ground_state": {"method": "r²SCAN", "program": "dft", "energy_above_hull_meV_per_atom": 16, "magnetic_order": "none"}, "notes_on_the_results": {"notes": ["ε∞ is 9.71 and ε₀ is 12.2, and 1/ε∞ − 1/ε₀, as a mean over directions, is 0.0211. The longitudinal polar modes that screen most lie between 21 and 43 meV.", "Electrons, at Γ: the conductivity mass is 0.12, and α uses ⟨√m⟩² = 0.11. Summed over the polar modes, α is 0.15, and with a mean phonon of 32 meV the length √(ħ/2mω) is 33.2 Å. The polaron is bound by 4.6 meV, and its mass is 0.12. Another valley at the zone-boundary point k = (0, 1, 0), 0.12 eV further from the gap, is left out.", "Holes, at Γ: the conductivity mass is 0.42, and α uses ⟨√m⟩² = 0.53. Summed over the polar modes, α is 0.32, and with a mean phonon of 31 meV the length √(ħ/2mω) is 15.2 Å. The polaron is bound by 9.9 meV, and its mass is 0.46. With the band's anisotropy, the coupling adds to the polaron's mass, to first order, as α = 0.53 would in a round band. By direction and band, the masses run from about 0.093 to 5.2 or more, so one mass stands for them only roughly.", "Each band within 0.12 eV of an edge is calculated out to 0.4 Å⁻¹ from it, and interpolated smoothly between the calculated directions. The conductivity mass is from the carriers' mean squared speed in those bands, by Boltzmann's weights. Their kT is set to two fifths of the phonons' energy, so that a parabolic band's current would be carried at that energy.", "For the coupling and the range of masses, a band is taken as a parabola in each direction, which understates α and the polaron's mass where it flattens further out. Where it doesn't reach the phonons' energy, the parabola is fitted where it comes nearest to that, and is rough. In the coupling, a split-off band counts by its Boltzmann factor at 300 K, or is left out if it's over 0.04 eV away and flat in some direction. A polaron's mass is the conductivity mass times the factor that Feynman's whole solution gives for the ellipsoid that best fits its band.", "With so narrow a calculated gap, ε∞ and a light band's mass can be far off, and the polarons' values with them.", "The remaining notes are on the crystal's structure and ground state.", "Another structure of this formula, one from the Materials Project in space group Pmn2_1, lies 9 meV per atom below the crystal."]}, "run_times": {"this_property": ["r²SCAN DFPT Γ-point phonons, permittivity and Born charges with their ground state (8 atoms, 245 k-points, further k-points of its own for the field's response): 1.8 min on 16 vCPUs (AMD EPYC).", "r²SCAN single point with band energies, 5 runs (8 atoms, 128 k-points): from 13 s (bands at 4 k-points) to 24 s (bands at 56 k-points) on 4 vCPUs (AMD EPYC), summing to 81 s.", "Together these used 33 vCPU-minutes."]}}